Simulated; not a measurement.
{"formula": "AuCrSe2", "space_group": "R-3m", "property": "band gap", "method": {"name": "HSE06, without phonons or spin–orbit coupling, but for the values that name the coupling", "program": "dft", "known_error": "In our tests on 44 magnetic insulators of 3d metals, HSE06 missed the measured gap, mostly an edge of absorption, by 0.7 eV on average, and was usually too wide."}, "notes": ["Whether the gap is direct is judged in the zone of the magnetic cell, which is twice as large as the crystal's primitive cell and folds its bands.", "HSE06 can open a false gap in a magnetic chalcogenide, pnictide or intermetallic compound of V, Cr, Fe, Co or Ni that is really a metal, or make a real gap far too wide: in one of our tests three times the measured one.", "That is with the moments along c, and is only an estimate, since a magnet's band edges may be other states in the two methods.", "The remaining notes are on the crystal's structure and ground state.", "r²SCAN can choose the wrong magnetic order, or give one to a crystal that really has none."], "values": {"band_gap_eV": 1.2, "gap_type": "indirect", "least_direct_gap_eV": 2.06, "band_gap_with_spin_orbit_eV": 1.0}, "structure": {"cell": {"a": 3.727, "c": 22.434}, "sites": [["Au", "3a", 0, 0, 0], ["Cr", "3b", 0, 0, 0.5], ["Se", "6c", 0, 0, 0.1076]], "relaxed_in": "r²SCAN", "starting_structure": "a calculated one from the Alexandria database"}, "ground_state": {"method": "r²SCAN", "program": "dft", "energy_above_hull_meV_per_atom": 0, "band_gap_eV": 0.69, "band_gap_with_spin_orbit_eV": 0.49, "magnetic_order": "antiferromagnetic"}, "notes_on_the_results": {"notes": ["The gap with spin–orbit coupling is HSE06's, less the 0.20 eV that the coupling takes from the gap in r²SCAN on this structure."]}, "run_times": {"this_property": ["HSE06 single point with band energies (8 atoms, 49 k-points, bands at 4 k-points, spin-polarised): 39 s on 16 vCPUs (AMD EPYC)."]}}